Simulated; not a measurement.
{"title": "HF breaking the last Ge–Ge back bond of (*Ge)GeH₂F, on Ge(111), with one H on each top Ge atom", "sort": "cleavage of the last back bond", "process": "chemical etching, by neutral molecules or atoms in a vacuum, with no ions, light or solvent", "equation": "(*Ge)GeH₂F + HF(g) → *GeH + GeH₂F₂(g)", "notation": "A star marks an atom that is bound to the rest of the solid, a dot a dangling bond, and (g) one molecule or atom in the gas.", "surface": "Ge(111), with one H on each top Ge atom. In place of one H, a further Ge atom with H, H and F was bound to the surface.", "molecules": ["HF, hydrogen fluoride"], "series": [{"series": "A molecule breaks one of a surface atom's bonds (the proton's relay: none; the surface: Ge(111), with one H on each top Ge atom; the site: 1; the bond: to *Ge (a back bond); the atom's end groups: H₂F; the atom's bonds to the solid: 1; the added atom: Ge)", "what_changes": "the etchant", "here": "HF"}, {"series": "A molecule breaks one of a surface atom's bonds (the etchant: HF; the surface: Ge(111), with one H on each top Ge atom; the site: 1; the bond: to *Ge (a back bond); the atom's end groups: H₂F; the atom's bonds to the solid: 1; the added atom: Ge)", "what_changes": "the proton's relay", "here": "none"}, {"series": "A molecule breaks one of a surface atom's bonds (the etchant: HF; the proton's relay: none; the surface: Ge(111), with one H on each top Ge atom; the site: 1; the bond: to *Ge (a back bond); the atom's bonds to the solid: 1; the added atom: Ge)", "what_changes": "the atom's end groups", "here": "H₂F"}, {"series": "A molecule breaks one of a surface atom's bonds (the etchant: HX; the proton's relay: none; the surface: Ge(111), with one H on each top Ge atom; the site: 1; the bond: to *Ge (a back bond); the atom's end groups: H₂X; the atom's bonds to the solid: 1; the added atom: Ge)", "what_changes": "the halogen X", "here": "F"}], "method": {"slab": "The slab was cut from the bulk crystal, with 3 bilayers and an H-capped back. The lowest bilayer and its H are held. For this record DFT relaxed all but the 27 held atoms of the slab's 75 (Ge₅₅H₁₉F), in a periodic cell of 12.00 by 12.00 Å at 120° (1.25 nm²) that is 27.5 Å high. The cell's sides and the held atoms' places were set beforehand, with our DFT code, another plane-wave PAW code.", "dft": "Plane-wave PAW DFT in VASP 6.6.1, with a cutoff of 500 eV, a 2×2 mesh of k-points shifted from Γ by 0.5 and 0.5 of a step, Gaussian smearing of 0.01 eV and a dipole correction. Each gas is one molecule in a box, at the same cutoff. The PAW datasets are VASP's F_GW_new, Ge_GW, Ge_d and H_GW, whose projectors are applied in real space on slabs. Of an element's two, the one with the d shell as valence is for its atoms in the bonds that the search named, those that leave, those bound to N, O or F before the step, and a gas's. Structures were converged on r²SCAN+rVV10's own forces, to 0.045 eV/Å unless a doubt says otherwise, by our optimiser, in which a learned potential only chooses the next point. Each energy is then a single point from a fresh start, with its total moment held at a whole number. Where a closed shell on a slab had orbitals that polarise easily, or a narrow gap, a start with opposed moments was tried too, and a triplet if that won, if the gap was narrow or, in r²SCAN+rVV10, if one atom had filled and empty levels close together. A molecule with a small gap was tried at other total moments. Other methods began from r²SCAN+rVV10's moments, and on a slab kept an open shell's total. The lowest state is given, and that search can miss a lower one. The values in HSE06-D3(BJ), rev-vdW-DF2 and RPBE are such single points on r²SCAN+rVV10's structures, and not those methods' own minima or saddles. RPBE has no dispersion term, so can put a state that dispersion binds, as it does a large adsorbed molecule, far too high. Short launches in RPBE start each run, seed its spins, and print the charges of r²SCAN+rVV10's orbitals, which they then hold still. Their energies and forces, of which VASP can warn, aren't used. HSE06's exact exchange is on VASP's coarser grid (PRECFOCK = Fast), which by an estimate puts about 1% of such cases off by 0.02 to 0.05 eV, or over 10% of a small value.", "search": "Paths were searched with the potential PET-MAD (PET-MAD-S 1.6, learned from r²SCAN without spin), with D3(BJ) added. From 1 choice of reacting atoms it relaxed 112 poses with the bonds half made, tried to climb from 16 of them to saddles, and drove the bonds from 10 other starts, and found 26 paths, repeats included. 3 of the lowest paths were then tried in DFT. The record gives one that runs downhill from the gas if there is one, and otherwise the lowest, preferring those without side reactions. Each saddle has a negative curvature in DFT, and was followed down on both sides. A lower path, or another reaction altogether, may exist. Any barrier between the gas and the path's start wasn't searched for in DFT. Beside those counts, a second search from 40 new starts, with another learned potential, offered DFT one further path. The lowest product was also sought by a second search, from new starts.", "clusters": "A value “on a cluster” is the slab's in HSE06-D3(BJ), plus the named method's less HSE06-D3(BJ)'s on H12F2Ge5, which is cut from each structure around the reacting atoms, with H on its 9 cut bonds. A gas is its own cluster. Those runs are PySCF's, all-electron and scalar-relativistic (X2C), with density fitting and no counterpoise correction. The functionals are in x2c-TZVPPall with added diffuse functions, and the VV10 and rVV10 terms are evaluated on densities that were converged without them. CCSD(T) is on restricted Hartree–Fock orbitals in x2c-TZVPPall, with a frozen core, and without the empty natural orbitals that MP2 and HSE06 hardly fill. MP2 adds those orbitals and the step to x2c-QZVPPall with diffuse functions, without extrapolating. Whatever the cluster leaves out, such as most of a molecule's binding by dispersion, stays the hybrid's. As a test of the cut, the change from r²SCAN+rVV10 to HSE06-D3(BJ) in the barrier differs by 0.01 eV between cluster and slab, or 0% of that value. In six steps of deposition, ωB97M-V's values on a cluster lay a mean 0.07 eV (6%) from its values on the whole slab in our DFT code, mostly binding more, and 0.19 eV (25%) for one adsorption.", "zero_point_terms": "They are harmonic, from the vibrations of 10 atoms at and around the reacting bonds, with all the others held. DFT's are from central differences of 0.03 Å, which soften the turning of an X–H, so that a free H₂'s or HF's reads up to about 200i cm⁻¹. "}, "known_errors": ["Where 17 saddles from the same search were set against experiments, mostly for small molecules on silicon and metals, r²SCAN+rVV10's energy from the gas was off by 0.38 eV on average (70% of their mean size), and too low in 16. Against seven measured activation energies of eliminations from silanes, halodisilanes and germanes in the gas, r²SCAN+rVV10 with zero-point terms was off by 0.18 eV on average (8%), and missed our mark on the changes between like reactions (0.28 eV off, or about 100% of their mean size). On those molecules ωB97M-V (7%) and CCSD(T) (5%) met our marks. The highest step of one atom's removal didn't predict the measured activation energies of eight whole etches of Si and SiO₂, and missed our mark. Three of those, all by halogens or their atoms, had a stage for which no path to a stable product was found, and the other five were off by 0.8 eV on average (about 80%). These checks, and any counts of repeated searches, are from calculations in our DFT code, another code. The quickest 26 of 28 steps that were searched afresh in both codes had the same sort of outcome, though in one a search found only a part of the path. Their r²SCAN+rVV10 barriers and other energies differed by a mean 0.018 eV (under 2%), and by at most 0.05 eV but for two reaction energies (0.13 and 0.28 eV), whose searches probably found different products. The other 2 weren't compared.", "In a random 44 steps with a whole barrier, a harder search from another seed moved that by a mean 0.04 eV (3%), and lowered no highest saddle by over 0.05 eV, but in two it found only a barrier 0.3 or 0.5 eV (5 or 48%) higher. Of eight with a partial or stray path, it lowered one by 1.05 eV (75% of those barriers' mean). Of 11 with no barrier, it gave a saddle in one. ", "Energies are electronic ones, extrapolated to no smearing, with no zero-point, thermal or entropy terms and no spin–orbit coupling. They hold for this slab and coverage, and the slab's size wasn't varied for this case."], "reacting_bonds": {"mechanism_searched": "The reacting Ge atom gains F, and the Ge atom from which it parts gains H.", "site_and_mechanism": "directly", "bonds_to_form": ["Ge72–F76", "Ge46–H77"], "bonds_to_break": ["F76–H77", "Ge72–Ge46"]}, "outcome": "One saddle was found on the path.", "values": [{"quantity": "barrier", "definition": "The energy of the saddle less that of the adsorbed complex. The path itself starts 0.16 eV above the latter, and no barrier between those two was calculated.", "eV": {"r²SCAN+rVV10": 1.73, "CCSD(T) on a cluster": 2.13, "HSE06-D3(BJ)": 1.93, "rev-vdW-DF2": 1.64, "RPBE": 1.77, "ωB97M-V on a cluster": 1.98}, "agreement": "The slab's 3 methods with dispersion span 0.29 eV, or 17% of r²SCAN+rVV10's value.", "zero_point_term_to_add_eV": {"r²SCAN+rVV10": -0.13}}, {"quantity": "saddle's energy from the gas", "definition": "The energy of the saddle less that of the reactants apart. It's negative where the saddle lies below the gas's level.", "eV": {"r²SCAN+rVV10": 1.29, "CCSD(T) on a cluster": 1.78, "HSE06-D3(BJ)": 1.55, "rev-vdW-DF2": 1.26, "RPBE": 1.63, "ωB97M-V on a cluster": 1.61}, "agreement": "The slab's 3 methods with dispersion agree on the sign, and span 0.29 eV, or 22% of r²SCAN+rVV10's value. RPBE, without dispersion, has the same sign as r²SCAN+rVV10.", "zero_point_term_to_add_eV": {"r²SCAN+rVV10": -0.06}}, {"quantity": "reverse barrier", "definition": "The energy of the saddle less that of the path's end.", "eV": {"r²SCAN+rVV10": 1.47, "CCSD(T) on a cluster": 1.9, "HSE06-D3(BJ)": 1.56, "rev-vdW-DF2": 1.37, "RPBE": 1.73, "ωB97M-V on a cluster": 1.77}, "agreement": "The slab's 3 methods with dispersion span 0.19 eV, or 13% of r²SCAN+rVV10's value.", "zero_point_term_to_add_eV": {"r²SCAN+rVV10": -0.08}}, {"quantity": "adsorption energy", "definition": "The energy of the adsorbed complex less that of the reactants apart. It's negative where the gas binds, before it reacts. Only places near the reacting sites were searched.", "eV": {"r²SCAN+rVV10": -0.44, "CCSD(T) on a cluster": -0.35, "HSE06-D3(BJ)": -0.38, "rev-vdW-DF2": -0.39, "RPBE": -0.14, "ωB97M-V on a cluster": -0.37}, "agreement": "The slab's 3 methods with dispersion agree on the sign, and span 0.06 eV, or 14% of r²SCAN+rVV10's value. RPBE, without dispersion, has the same sign as r²SCAN+rVV10.", "zero_point_term_to_add_eV": {"r²SCAN+rVV10": 0.07}}, {"quantity": "reaction energy", "definition": "The energy of the products apart less that of the reactants apart. It's negative where the step releases energy. The surface after was relaxed from this path's end, and may not be in its lowest form.", "eV": {"r²SCAN+rVV10": -0.04, "CCSD(T) on a cluster": 0.03, "HSE06-D3(BJ)": 0.15, "rev-vdW-DF2": 0.0, "RPBE": -0.27, "ωB97M-V on a cluster": 0.0}, "agreement": "The slab's 3 methods with dispersion disagree on the sign, and span 0.19 eV. RPBE, without dispersion, has the same sign as r²SCAN+rVV10.", "zero_point_term_to_add_eV": {"r²SCAN+rVV10": 0.0}}, {"quantity": "reaction energy before anything leaves", "definition": "The energy of the path's end less that of the reactants apart.", "eV": {"r²SCAN+rVV10": -0.18, "CCSD(T) on a cluster": -0.12, "HSE06-D3(BJ)": -0.01, "rev-vdW-DF2": -0.12, "RPBE": -0.1, "ωB97M-V on a cluster": -0.16}, "agreement": "The slab's 3 methods with dispersion agree on the sign, and span 0.17 eV, or 94% of r²SCAN+rVV10's value. RPBE, without dispersion, has the same sign as r²SCAN+rVV10.", "zero_point_term_to_add_eV": {"r²SCAN+rVV10": 0.02}}, {"quantity": "desorption energy of what leaves", "definition": "The energy of the products apart less that of the path's end. It includes the surface's relaxation afterwards, and no barrier to it was searched for.", "eV": {"r²SCAN+rVV10": 0.14, "CCSD(T) on a cluster": 0.14, "HSE06-D3(BJ)": 0.16, "rev-vdW-DF2": 0.12, "RPBE": -0.16, "ωB97M-V on a cluster": 0.15}, "agreement": "The slab's 3 methods with dispersion agree on the sign, and span 0.04 eV, or 29% of r²SCAN+rVV10's value. RPBE, without dispersion, has the opposite sign to r²SCAN+rVV10.", "zero_point_term_to_add_eV": {"r²SCAN+rVV10": -0.02}}], "rate_constants": {"about": "log₁₀ of rates in s⁻¹ over one saddle at one site, by harmonic transition-state theory. Each takes its method's energies, and r²SCAN+rVV10's quantum vibrations of the atoms that the zero-point terms cover, with those under 50 cm⁻¹ raised to that. The spread is that of the methods with dispersion. It isn't the whole error, since tunnelling, other paths, anharmonic motion and the other atoms' entropy are left out. None is given where a barrier is too low for the theory, or from a molecule that the method binds by under 3kT. They haven't been checked against measurements, and aren't rates of growth or etching.", "tables": [{"of": "From the gas over the saddle. It's for a free site and an ideal gas at 1 Torr, and holds while adsorbed molecules mostly desorb again. None is given where they would mostly fill the site.", "rates": [{"celsius": 25, "log10_per_second": {"r²SCAN+rVV10": -17.9, "CCSD(T) on a cluster": -26.3, "HSE06-D3(BJ)": -22.4, "rev-vdW-DF2": -17.4, "RPBE": -23.6, "ωB97M-V on a cluster": -23.3}, "spread_in_decades": 8.9}, {"celsius": 250, "log10_per_second": {"r²SCAN+rVV10": -9.1, "CCSD(T) on a cluster": -13.9, "HSE06-D3(BJ)": -11.6, "rev-vdW-DF2": -8.8, "RPBE": -12.3, "ωB97M-V on a cluster": -12.2}, "spread_in_decades": 5.1}, {"celsius": 600, "log10_per_second": {"r²SCAN+rVV10": -4.3, "CCSD(T) on a cluster": -7.2, "HSE06-D3(BJ)": -5.8, "rev-vdW-DF2": -4.1, "RPBE": -6.2, "ωB97M-V on a cluster": -6.1}, "spread_in_decades": 3.1}]}, {"of": "From the adsorbed complex over the saddle. The molecule can desorb instead, so this doesn't rank gases by how readily they react.", "rates": [{"celsius": 25, "log10_per_second": {"r²SCAN+rVV10": -15.1, "CCSD(T) on a cluster": -21.9, "HSE06-D3(BJ)": -18.6, "rev-vdW-DF2": -13.7, "RPBE": -15.8, "ωB97M-V on a cluster": -19.4}, "spread_in_decades": 8.2}, {"celsius": 250, "log10_per_second": {"r²SCAN+rVV10": -3.5, "CCSD(T) on a cluster": -7.4, "HSE06-D3(BJ)": -5.5, "rev-vdW-DF2": -2.7, "RPBE": null, "ωB97M-V on a cluster": -5.9}, "spread_in_decades": 4.7}, {"celsius": 600, "log10_per_second": {"r²SCAN+rVV10": 2.7, "CCSD(T) on a cluster": 0.4, "HSE06-D3(BJ)": 1.5, "rev-vdW-DF2": 3.2, "RPBE": null, "ωB97M-V on a cluster": 1.2}, "spread_in_decades": 2.8}]}, {"of": "Backwards from the path's end over the saddle. The molecule can desorb instead, so this doesn't rank gases by how readily they react.", "rates": [{"celsius": 25, "log10_per_second": {"r²SCAN+rVV10": -11.7, "CCSD(T) on a cluster": -19.0, "HSE06-D3(BJ)": -13.2, "rev-vdW-DF2": -10.1, "RPBE": null, "ωB97M-V on a cluster": -16.7}, "spread_in_decades": 8.9}, {"celsius": 250, "log10_per_second": {"r²SCAN+rVV10": null, "CCSD(T) on a cluster": null, "HSE06-D3(BJ)": -2.4, "rev-vdW-DF2": null, "RPBE": null, "ωB97M-V on a cluster": -4.4}}]}]}, "notes": ["A separate search over sites and conformers found no product of this equation alone that lies more than 0.05 eV below this path's."], "states": {"about": "All of these are r²SCAN+rVV10's, unless a key names another method. An atom's number is its place in the cell, and a bonded neighbour is any atom within about 1.3 times the sum of the covalent radii, which at a saddle can be a mere contact. Energies count from the surface before the step, with any arriving gas far away. An imaginary wavenumber is from DFT's curvature along a direction that the optimiser's model gave, so its size is roughly a lower limit. Stiff vibrations are the harmonic ones above 1300 cm⁻¹, of the atoms around the reacting bonds alone. A slab's gap and edges are those of the whole thin slab at its k-points, surface states and underside included, so they aren't the material's own. Those points omit Γ, so they can overstate even the slab's gap, and serve only to compare states. Where a molecule has no bound empty level, its LUMO is a state of its box. The dipole is the whole cell's, and is positive where its positive end is on top. Bader's charges are left out where their basins were doubtful, and on a slab with covalent bonds between like atoms, where their signs can mislead. Hirshfeld's are on another scale, and are usually several times smaller. ", "in_order": [{"state": "the surface before the step", "is": "a minimum", "lengths_Å": {"Ge72–Ge46": 2.42}, "stiff_vibrations_per_cm": [2101, 2124], "bonded_neighbours_Å": {"Ge46": "Ge72 2.42, Ge40 2.44, Ge39 2.44, Ge37 2.45", "Ge72": "H74 1.53, H73 1.53, F75 1.76, Ge46 2.42"}, "hirshfeld_charges_e": {"Ge46": 0.0, "Ge72": 0.31}, "gap_eV": {"r²SCAN+rVV10": 1.49, "HSE06-D3(BJ)": 1.82}, "band_edges_from_the_vacuum_eV": {"r²SCAN+rVV10": {"highest_filled": -4.82, "lowest_empty": -3.34}, "HSE06-D3(BJ)": {"highest_filled": -5.0, "lowest_empty": -3.18}}, "dipole_e_Å": -0.09}, {"state": "the arriving gas", "is": "a molecule of HF", "lengths_Å": {"F76–H77": 0.92}, "stiff_vibrations_per_cm": [4055], "bonded_neighbours_Å": {"F76": "H77 0.92", "H77": "F76 0.92"}, "hirshfeld_charges_e": {"F76": -0.22, "H77": 0.22}, "homo_lumo_gap_eV": {"r²SCAN+rVV10": 9.72, "HSE06-D3(BJ)": 10.73}}, {"state": "the adsorbed complex", "is": "a minimum off the path, the lowest that was found with the gas whole, which may lie at another site", "energy_eV": -0.44, "lengths_Å": {"F76–H77": 0.94, "H77–F75": 1.66, "F76–F75": 2.6}, "stiff_vibrations_per_cm": [2106, 2132, 3658], "bonded_neighbours_Å": {"F75": "Ge72 1.79", "F76": "H77 0.94", "H77": "F76 0.94"}, "hirshfeld_charges_e": {"F75": -0.2, "F76": -0.21, "H77": 0.14}, "gap_eV": {"r²SCAN+rVV10": 1.47, "HSE06-D3(BJ)": 1.8}, "dipole_e_Å": -0.13}, {"state": "the path's start", "is": "a minimum", "energy_eV": -0.28, "lengths_Å": {"Ge72–F76": 2.78, "Ge46–H77": 3.76, "F76–H77": 0.94, "Ge72–Ge46": 2.42}}, {"state": "the saddle", "is": "a saddle", "energy_eV": 1.29, "lengths_Å": {"Ge72–F76": 2.05, "Ge46–H77": 1.77, "F76–H77": 1.36, "Ge72–Ge46": 2.79}, "angles_deg": {"H77–F76–Ge72": 59, "Ge46–Ge72–F76": 79, "F76–H77–Ge46": 176, "Ge72–Ge46–H77": 38}, "imaginary_wavenumber_per_cm": 895, "stiff_vibrations_per_cm": [1339, 2177, 2217], "bonded_neighbours_Å": {"Ge46": "H77 1.77, Ge39 2.44, Ge37 2.44, Ge40 2.46, Ge72 2.79", "Ge72": "H73 1.51, H74 1.51, H77 1.78, F75 1.80, F76 2.05, Ge46 2.79", "F76": "Ge72 2.05", "H77": "Ge46 1.77, Ge72 1.78"}, "hirshfeld_charges_e": {"Ge46": 0.04, "Ge72": 0.41, "F76": -0.24, "H77": 0.01}, "gap_eV": {"r²SCAN+rVV10": 1.49, "HSE06-D3(BJ)": 1.83}, "dipole_e_Å": -0.06}, {"state": "the path's end", "is": "a minimum", "energy_eV": -0.18, "lengths_Å": {"Ge72–F76": 1.73, "Ge46–H77": 1.54, "F76–H77": 2.74, "Ge72–Ge46": 4.65}, "stiff_vibrations_per_cm": [2081, 2188, 2215], "bonded_neighbours_Å": {"Ge46": "H77 1.54, Ge40 2.43, Ge39 2.44, Ge37 2.44", "Ge72": "H73 1.52, H74 1.52, F76 1.73, F75 1.73", "F76": "Ge72 1.73", "H77": "Ge46 1.54"}, "hirshfeld_charges_e": {"Ge46": 0.05, "Ge72": 0.56, "F76": -0.24, "H77": -0.06}, "gap_eV": {"r²SCAN+rVV10": 1.49, "HSE06-D3(BJ)": 1.82}, "dipole_e_Å": 0.43}, {"state": "the surface after the step", "is": "a minimum", "lengths_Å": {"Ge46–H77": 1.54}, "stiff_vibrations_per_cm": [2037], "bonded_neighbours_Å": {"Ge46": "H77 1.54, Ge39 2.44, Ge40 2.44, Ge37 2.44", "H77": "Ge46 1.54"}, "hirshfeld_charges_e": {"Ge46": 0.05, "H77": -0.06}, "gap_eV": {"r²SCAN+rVV10": 1.49, "HSE06-D3(BJ)": 1.82}, "band_edges_from_the_vacuum_eV": {"r²SCAN+rVV10": {"highest_filled": -4.69, "lowest_empty": -3.2}, "HSE06-D3(BJ)": {"highest_filled": -4.87, "lowest_empty": -3.05}}, "dipole_e_Å": 0.0}, {"state": "the leaving gas", "is": "a molecule of GeH₂F₂", "lengths_Å": {"Ge72–F76": 1.73}, "stiff_vibrations_per_cm": [2182, 2206], "bonded_neighbours_Å": {"Ge72": "H74 1.52, H73 1.52, F75 1.73, F76 1.73", "F76": "Ge72 1.73"}, "hirshfeld_charges_e": {"Ge72": 0.56, "F76": -0.25}, "homo_lumo_gap_eV": {"r²SCAN+rVV10": 8.14, "HSE06-D3(BJ)": 8.9}}]}, "structures": {"about": "Positions in Å of the reacting groups and the atoms that hold them, with the vacuum along +z. The minima and saddles are r²SCAN+rVV10's. The slab is periodic in its plane, so two bonded atoms may be printed a cell apart.", "the path's start": "Ge37 2.01 8.08 14.07; Ge39 4.00 4.62 14.05; Ge40 6.01 8.10 14.07; Ge46 4.02 6.93 14.86; Ge72 3.75 6.72 17.26; H73 4.64 5.71 17.97; H74 3.49 7.99 18.06; F75 2.17 5.91 17.26; F76 6.21 7.96 17.62; H77 6.93 7.58 17.15", "the saddle": "Ge37 1.97 8.09 14.09; Ge39 4.00 4.58 14.09; Ge40 6.03 8.09 14.02; Ge46 4.01 6.92 14.77; Ge72 3.57 6.69 17.52; H73 4.21 5.53 18.25; H74 2.85 7.85 18.18; F75 2.15 5.83 16.81; F76 5.33 7.72 17.49; H77 4.73 7.34 16.33", "the path's end": "Ge37 2.01 8.08 14.08; Ge39 4.00 4.62 14.08; Ge40 6.00 8.08 14.03; Ge46 4.02 6.93 14.85; Ge72 2.34 5.96 19.08; H73 2.63 4.58 19.64; H74 1.26 6.83 19.67; F75 1.99 5.77 17.40; F76 3.82 6.85 19.11; H77 4.10 6.98 16.39"}, "run_times": ["relaxations with the learned potential PET-MAD and D3(BJ) (75 atoms): 56 s on 8 vCPUs (AMD EPYC).", "search for the step's paths with the learned potential PET-MAD and D3(BJ) (77 atoms): 1,023 s on 16 vCPUs (Intel Xeon).", "starts for a second search with the learned potential PET-MAD and D3(BJ) (77 atoms): 236 s on 8 vCPUs (Intel Xeon).", "searches for saddles and their ends with a learned potential, and not DFT (77 atoms): 56 s on one shared H100.", "single points on a second search's paths with the learned potential PET-MAD and D3(BJ) (77 atoms): 47 s on 4 vCPUs (AMD EPYC).", "search for the lowest product with the learned potential PET-MAD and D3(BJ) (77 atoms): 103 s on 16 vCPUs (AMD EPYC).", "first guesses at the step's saddles with the learned potential PET-MAD and D3(BJ) (77 atoms): 319 s on 16 vCPUs (AMD EPYC).", "relaxations with a learned potential, and not DFT (72 atoms): 19 s on one shared H100.", "checks of the proposed structures with the learned potential PET-MAD and D3(BJ) (77 atoms): 33 s on 8 vCPUs (Intel Xeon).", "single points of a molecule or a capped cluster in HSE06-D3(BJ), ωB97M-V, r²SCAN+rVV10, in a triple-zeta basis, in PySCF, 4 runs (2 to 17 atoms): 10 to 144 s each on 8 vCPUs (AMD EPYC).", "CCSD(T) of a molecule or a capped cluster in a triple-zeta basis, with MP2 in a quadruple-zeta one, in PySCF, 2 runs (14 to 17 atoms): 320 to 1,693 s each on 16 vCPUs (Intel Xeon).", "CCSD(T) of a molecule or a capped cluster in a triple-zeta basis, with MP2 in a quadruple-zeta one, in PySCF, 2 runs (2 to 5 atoms): 10 to 21 s each on 8 vCPUs (AMD EPYC).", "single points of a molecule or a capped cluster in HSE06-D3(BJ), ωB97M-V, r²SCAN+rVV10, in a triple-zeta basis, in PySCF, 3 runs (19 atoms): 112 to 145 s each on 16 vCPUs (AMD EPYC, Intel Xeon).", "CCSD(T) of a molecule or a capped cluster in a triple-zeta basis, with MP2 in a quadruple-zeta one, in PySCF, in which at least one calculation stopped for want of memory, 3 runs (19 atoms): 66 to 79 s each on 16 vCPUs (AMD EPYC).", "CCSD(T) of a molecule or a capped cluster in a triple-zeta basis, with MP2 in a quadruple-zeta one, in PySCF, 3 runs (19 atoms): 1,959 to 2,088 s each on 32 vCPUs (AMD EPYC)."]}